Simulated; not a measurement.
{"material": "Fm-3m NdSe(100) on I4₁/amd YSi₂(001)", "family": "joints between two conductors", "design": {"substrate": "YSi2", "film": "NdSe", "fit": 1}, "method": "One abrupt interface between two stoichiometric slabs in vacuum, at 0 K, with the film strained to the substrate. Indices are on the axes of each space group's standard setting. Each crystal was relaxed beforehand in r²SCAN+rVV10 in VASP. The learned potential PET-MAD ranked its faces and endings, and with D3 chose the arrangement, and but for magnetic metals and some other magnets set the film's thinning and inner displacements and each slab's far face, which DFT holds as they are. r²SCAN+rVV10 in our DFT code (PAW, 480 eV, dipole correction) relaxed up to 6 Å on each side of the interface, and the same atoms of each slab alone, for up to three pairs of endings. The values are those of the pair with the highest work of separation less the cost of its two cuts, which is the potential's less what the bare slabs gain in DFT.", "check_against_measurements": {"summary": "The works were compared with published values for 30 pairs. The 6 pairs of solid elements, whose values rest on estimated surface energies, were 0.27 J/m² off (root mean square), but the 24 of a metal on a carbide, nitride or boride, mostly measured as liquid drops and then raised by 28% (the median by which the solid metals' calculated surface energies exceed their liquids' measured surface tensions), were 1.3 J/m² too high on average, and their differences hardly beat predicting none (1.15 against 1.26 J/m²). The work functions of 41 faces, nearly all of elements, were 0.31 eV off, and 0.11 eV too low on average. Works between other compounds, and the distance, are unchecked. About a fifth of the library was added after this comparison: most of its magnets, ordered alloys and semimetals, every crystal of over 24 atoms, and those with Pr, Nd or a noble gas.", "properties": {"work of separation": {"bar": "missed, with an error in a change of 1.18 J/m², against a bar of 0.45 and 1.44 for predicting no change", "least_change_taken_as_resolved": "1.45 J/m²"}, "contact potential": {"bar": "missed, with an error in a change of 0.41 eV, against a bar of 0.30 and 0.82 for predicting no change", "least_change_taken_as_resolved": "0.45 eV"}}}, "warnings": ["The 4f electrons of Nd are held in the core, as for a trivalent atom, by pslibrary's PAW files with an added f projector that was set by agreement with VASP.", "Nothing tests how far the two crystals would react in time, or whether this interface could be grown. Other faces, endings or oxygen contents can give very different values."], "substrate": {"formula": "YSi2", "space_group": "I4_1/amd", "lattice_lengths_A": [3.953, 3.953, 14.593], "face": "(001)", "cells_in_the_ending": 1, "outer_planes_before_relaxing": "Si, Y at 1.2 Å, Si at 2.4 Å", "on_the_relaxed_bare_face": "each element's outermost atom lies at a depth of 0.0 Å for Si and 1.1 Å for Y", "bare_work_function_eV": 4.5}, "film": {"formula": "NdSe", "space_group": "Fm-3m", "lattice_lengths_A": [5.956, 5.956, 5.956], "face": "(100)", "cells_in_the_ending": 1, "outer_planes_before_relaxing": "NdSe, NdSe at 3.0 Å", "on_the_relaxed_bare_face": "each element's outermost atom lies at a depth of 0.0 Å for Se and 0.4 Å for Nd", "note": "The lattice lengths are the unstrained crystal's, and the bare levels the strained film's.", "bare_work_function_eV": 2.59}, "fit": "8 cells of NdSe(100) on 9 of YSi₂(001), with [010] along [010], in 140.6 Å² and 172 atoms; the film is strained by −0.4% and −0.4% in the plane and +0.3% along its normal", "values": {"work_of_separation_J_per_m2": 1.39, "shortest_distance_across_A": 2.83, "contact_potential_eV": -1.91}, "standard_errors": {}, "definitions": {"work_of_separation_J_per_m2": "The energy to part the interface into two relaxed slabs, with the film still strained.", "shortest_distance_across_A": "The shortest distance between an atom of the substrate and one of the film.", "contact_potential_eV": "The film's work function less the substrate's, on the bare faces that join."}, "search": ["the learned potential PET-MAD, with D3's dispersion, relaxed 32 placings, and has a work of separation of 1.39 J/m² for this one", "YSi₂ ends, before relaxing and in one cell of its face, in Si, Y at 1.2 Å, Si at 2.4 Å", "NdSe ends, before relaxing and in one cell of its face, in NdSe, NdSe at 3.0 Å", "the potential has no spin, and was given La in place of Nd"], "other_endings": [], "bonding": "shortest distance across 2.83 Å (Nd–Si, the film's atom first); contacts within 1.17 times their covalent radii and 0.7 Å of both atoms' shortest: Nd–Si 9.2 per nm² at 2.83–3.25 Å, Nd–Y 0.7 per nm² at 3.42 Å", "structure": {"cell_A": [[11.858, 0.0, 0.0], [0.0, 11.858, 0.0], [0.0, 0.0, 38.4]], "symbols": "Si Y Si Si Y Si Si Y Si Si Y Si Si Y Si Si Y Si Si Y Si Si Y Si Si Y Si Si Y Si Si Y Si Si Y Si Si Y Si Si Y Si Si Y Si Si Y Si Si Y Si Si Y Si Si Y Si Si Y Si Si Y Si Si Y Si Si Y Si Si Y Si Si Y Si Si Y Si Si Y Si Si Y Si Si Y Si Si Y Si Si Y Si Si Y Si Si Y Si Si Y Si Si Y Si Si Y Si Nd Se Nd Se Nd Se Nd Se Nd Se Nd Se Nd Se Nd Se Nd Se Nd Se Nd Se Nd Se Nd Se Nd Se Nd Se Nd Se Nd Se Nd Se Nd Se Nd Se Nd Se Nd Se Nd Se Nd Se Nd Se Nd Se Nd Se Nd Se Nd Se Nd Se Nd Se Nd Se", "substrate_atoms": 108, "positions_from_the_learned_potential_A": [[1.98, 11.85, 6.59], [0.0, 1.97, 7.69], [1.98, 11.85, 8.88], [1.98, 1.97, 10.13], [11.86, 11.86, 11.32], [1.98, 1.98, 12.44], [0.0, 1.98, 13.69], [1.99, 0.01, 14.82], [11.84, 2.04, 16.03], [0.01, 0.02, 17.16], [1.97, 1.97, 18.34], [3.95, 3.95, 19.38], [1.98, 3.95, 6.59], [0.0, 5.93, 7.69], [1.98, 3.95, 8.88], [1.98, 5.93, 10.13], [11.86, 3.95, 11.32], [1.98, 5.93, 12.44], [0.0, 5.93, 13.69], [1.98, 3.95, 14.82], [11.84, 5.86, 16.03], [11.82, 3.95, 17.36], [1.97, 5.93, 18.33], [3.94, 7.8, 19.7], [1.98, 7.9, 6.59], [0.0, 9.88, 7.69], [1.98, 7.9, 8.88], [1.98, 9.88, 10.13], [11.86, 7.9, 11.32], [1.98, 9.88, 12.44], [0.0, 9.88, 13.69], [1.99, 7.9, 14.81], [0.08, 9.88, 15.97], [0.02, 7.88, 17.15], [1.97, 9.88, 18.46], [3.95, 0.09, 19.72], [5.93, 11.85, 6.59], [3.96, 1.97, 7.69], [5.93, 11.85, 8.88], [5.93, 1.97, 10.13], [3.95, 11.86, 11.32], [5.93, 1.98, 12.44], [3.95, 1.98, 13.69], [5.91, 0.01, 14.81], [3.95, 1.91, 16.03], [3.95, 11.81, 17.34], [5.92, 1.97, 18.34], [7.78, 3.96, 19.73], [5.93, 3.95, 6.59], [3.96, 5.93, 7.69], [5.93, 3.95, 8.88], [5.93, 5.93, 10.13], [3.95, 3.95, 11.32], [5.93, 5.93, 12.44], [3.95, 5.93, 13.69], [5.92, 3.95, 14.82], [3.95, 5.99, 16.03], [3.94, 3.95, 17.14], [5.92, 5.93, 18.33], [8.02, 8.02, 19.42], [5.93, 7.9, 6.59], [3.96, 9.88, 7.69], [5.93, 7.9, 8.88], [5.93, 9.88, 10.13], [3.95, 7.9, 11.32], [5.93, 9.88, 12.44], [3.95, 9.88, 13.69], [5.91, 7.9, 14.81], [3.96, 9.88, 16.04], [3.94, 7.94, 17.33], [5.92, 9.88, 18.47], [8.03, 11.73, 19.43], [9.88, 11.85, 6.59], [7.91, 1.97, 7.69], [9.88, 11.85, 8.88], [9.89, 1.97, 10.13], [7.91, 11.86, 11.32], [9.88, 1.98, 12.44], [7.91, 1.98, 13.69], [9.88, 0.02, 14.8], [7.92, 2.04, 16.03], [7.87, 0.02, 17.16], [9.87, 1.99, 18.48], [0.1, 3.96, 19.73], [9.88, 3.95, 6.59], [7.91, 5.93, 7.69], [9.88, 3.95, 8.88], [9.89, 5.93, 10.13], [7.91, 3.95, 11.32], [9.88, 5.93, 12.44], [7.91, 5.93, 13.69], [9.88, 3.95, 14.83], [7.92, 5.86, 16.03], [7.92, 3.95, 17.36], [9.87, 5.92, 18.46], [11.73, 8.03, 19.42], [9.88, 7.9, 6.59], [7.91, 9.88, 7.69], [9.88, 7.9, 8.88], [9.89, 9.88, 10.13], [7.91, 7.9, 11.32], [9.88, 9.88, 12.44], [7.91, 9.88, 13.69], [9.88, 7.89, 14.8], [7.83, 9.88, 15.97], [7.87, 7.88, 17.16], [9.88, 9.88, 17.98], [11.72, 11.74, 19.43], [9.87, 0.95, 31.48], [9.87, 3.92, 31.81], [9.87, 3.92, 28.61], [9.87, 0.95, 28.56], [9.87, 0.94, 25.53], [9.87, 3.92, 25.42], [9.87, 3.93, 22.09], [9.87, 0.93, 22.53], [3.94, 0.95, 31.48], [3.94, 3.92, 31.81], [3.94, 3.92, 28.61], [3.94, 0.95, 28.56], [3.94, 0.95, 25.6], [3.94, 3.92, 25.48], [3.94, 3.92, 22.27], [3.94, 0.97, 22.65], [6.9, 9.85, 31.48], [6.9, 0.96, 31.81], [6.91, 0.95, 28.61], [6.91, 9.84, 28.56], [6.91, 9.85, 25.53], [6.91, 0.95, 25.42], [6.89, 0.96, 21.89], [6.93, 9.85, 22.53], [9.87, 6.88, 31.48], [9.87, 9.85, 31.81], [9.87, 9.84, 28.61], [9.87, 6.88, 28.56], [9.87, 6.89, 25.53], [9.87, 9.85, 25.48], [9.86, 9.86, 21.4], [9.87, 6.91, 22.53], [0.97, 9.85, 31.48], [0.97, 0.96, 31.81], [0.98, 0.95, 28.61], [0.98, 9.84, 28.56], [0.96, 9.84, 25.53], [0.97, 0.95, 25.42], [0.98, 0.96, 21.9], [0.95, 9.84, 22.53], [3.94, 6.88, 31.48], [3.94, 9.85, 31.81], [3.94, 9.84, 28.61], [3.94, 6.88, 28.56], [3.94, 6.89, 25.6], [3.94, 9.85, 25.42], [3.94, 9.85, 22.07], [3.94, 6.87, 22.65], [6.9, 3.92, 31.48], [6.9, 6.88, 31.81], [6.91, 6.88, 28.61], [6.91, 3.91, 28.56], [6.91, 3.92, 25.6], [6.91, 6.88, 25.42], [6.9, 6.87, 21.87], [6.89, 3.92, 22.66], [0.97, 3.92, 31.48], [0.97, 6.88, 31.81], [0.98, 6.88, 28.61], [0.98, 3.91, 28.56], [0.97, 3.92, 25.6], [0.97, 6.88, 25.42], [0.98, 6.87, 21.86], [1.0, 3.92, 22.66]], "relaxed_positions_A": [[1.98, 11.85, 6.59], [0.0, 1.97, 7.69], [1.98, 11.85, 8.88], [1.98, 1.97, 10.13], [11.86, 11.86, 11.32], [1.98, 1.98, 12.44], [0.0, 1.98, 13.69], [1.99, 0.01, 14.84], [11.84, 2.02, 16.04], [0.02, 0.02, 17.2], [1.97, 1.98, 18.31], [3.95, 3.97, 19.44], [1.98, 3.95, 6.59], [0.0, 5.93, 7.69], [1.98, 3.95, 8.88], [1.98, 5.93, 10.13], [11.86, 3.95, 11.32], [1.98, 5.93, 12.44], [0.0, 5.93, 13.69], [1.96, 3.95, 14.88], [11.84, 5.89, 16.04], [11.83, 3.95, 17.34], [1.97, 5.93, 18.29], [3.95, 7.8, 19.66], [1.98, 7.9, 6.59], [0.0, 9.88, 7.69], [1.98, 7.9, 8.88], [1.98, 9.88, 10.13], [11.86, 7.9, 11.32], [1.98, 9.88, 12.44], [0.0, 9.88, 13.69], [1.98, 7.89, 14.84], [0.08, 9.88, 15.98], [0.02, 7.89, 17.19], [1.97, 9.88, 18.37], [3.95, 0.1, 19.68], [5.93, 11.85, 6.59], [3.96, 1.97, 7.69], [5.93, 11.85, 8.88], [5.93, 1.97, 10.13], [3.95, 11.86, 11.32], [5.93, 1.98, 12.44], [3.95, 1.98, 13.69], [5.92, 0.01, 14.84], [3.95, 1.94, 16.05], [3.95, 11.83, 17.32], [5.93, 1.98, 18.3], [7.81, 3.96, 19.69], [5.93, 3.95, 6.59], [3.96, 5.93, 7.69], [5.93, 3.95, 8.88], [5.93, 5.93, 10.13], [3.95, 3.95, 11.32], [5.93, 5.93, 12.44], [3.95, 5.93, 13.69], [5.94, 3.95, 14.88], [3.95, 5.97, 16.04], [3.95, 3.95, 17.2], [5.93, 5.93, 18.28], [8.05, 8.05, 19.45], [5.93, 7.9, 6.59], [3.96, 9.88, 7.69], [5.93, 7.9, 8.88], [5.93, 9.88, 10.13], [3.95, 7.9, 11.32], [5.93, 9.88, 12.44], [3.95, 9.88, 13.69], [5.92, 7.89, 14.84], [3.95, 9.89, 16.05], [3.95, 7.93, 17.31], [5.93, 9.88, 18.37], [8.06, 11.71, 19.46], [9.88, 11.85, 6.59], [7.91, 1.97, 7.69], [9.88, 11.85, 8.88], [9.89, 1.97, 10.13], [7.91, 11.86, 11.32], [9.88, 1.98, 12.44], [7.91, 1.98, 13.69], [9.88, 0.01, 14.83], [7.92, 2.02, 16.04], [7.88, 0.02, 17.19], [9.88, 1.97, 18.38], [0.08, 3.96, 19.69], [9.88, 3.95, 6.59], [7.91, 5.93, 7.69], [9.88, 3.95, 8.88], [9.89, 5.93, 10.13], [7.91, 3.95, 11.32], [9.88, 5.93, 12.44], [7.91, 5.93, 13.69], [9.88, 3.95, 14.86], [7.92, 5.89, 16.04], [7.93, 3.95, 17.33], [9.88, 5.94, 18.37], [11.7, 8.05, 19.45], [9.88, 7.9, 6.59], [7.91, 9.88, 7.69], [9.88, 7.9, 8.88], [9.89, 9.88, 10.13], [7.91, 7.9, 11.32], [9.88, 9.88, 12.44], [7.91, 9.88, 13.69], [9.88, 7.9, 14.82], [7.83, 9.88, 15.98], [7.88, 7.89, 17.18], [9.88, 9.88, 17.98], [11.69, 11.7, 19.46], [9.86, 0.96, 31.31], [9.87, 3.92, 31.64], [9.87, 3.92, 28.44], [9.87, 0.95, 28.4], [9.87, 0.94, 25.45], [9.87, 3.92, 25.33], [9.87, 3.92, 21.95], [9.87, 0.94, 22.5], [3.94, 0.96, 31.31], [3.94, 3.92, 31.64], [3.94, 3.92, 28.44], [3.94, 0.95, 28.4], [3.94, 0.94, 25.51], [3.94, 3.91, 25.4], [3.94, 3.91, 22.27], [3.94, 0.95, 22.61], [6.9, 9.85, 31.31], [6.9, 0.96, 31.64], [6.9, 0.95, 28.44], [6.9, 9.85, 28.4], [6.91, 9.84, 25.44], [6.9, 0.95, 25.34], [6.88, 0.98, 21.83], [6.92, 9.84, 22.48], [9.86, 6.89, 31.31], [9.87, 9.85, 31.64], [9.87, 9.85, 28.44], [9.87, 6.88, 28.4], [9.87, 6.89, 25.45], [9.87, 9.85, 25.37], [9.87, 9.85, 21.41], [9.87, 6.9, 22.49], [0.97, 9.85, 31.31], [0.97, 0.96, 31.64], [0.97, 0.95, 28.44], [0.97, 9.85, 28.4], [0.97, 9.84, 25.44], [0.98, 0.95, 25.34], [0.99, 0.98, 21.83], [0.96, 9.84, 22.48], [3.94, 6.89, 31.31], [3.94, 9.85, 31.64], [3.94, 9.85, 28.44], [3.94, 6.88, 28.4], [3.94, 6.89, 25.5], [3.94, 9.84, 25.32], [3.94, 9.85, 21.95], [3.94, 6.88, 22.6], [6.9, 3.92, 31.31], [6.9, 6.89, 31.64], [6.9, 6.88, 28.44], [6.9, 3.92, 28.4], [6.91, 3.92, 25.51], [6.9, 6.88, 25.34], [6.89, 6.84, 21.8], [6.89, 3.91, 22.62], [0.97, 3.92, 31.31], [0.97, 6.89, 31.64], [0.97, 6.88, 28.44], [0.97, 3.92, 28.4], [0.97, 3.92, 25.51], [0.98, 6.88, 25.34], [0.99, 6.84, 21.8], [0.99, 3.91, 22.62]], "largest_force_eV_per_A": 0.021}, "run_times": ["structure search with the learned potential PET-MAD and D3 (172 atoms): 177 s on 16 vCPUs (AMD EPYC).", "r²SCAN+rVV10 relaxation of a slab in our DFT code, 3 runs (64 to 172 atoms): 162 to 468 s each on 16 vCPUs (Intel Xeon).", "r²SCAN+rVV10 single point of a slab in our DFT code (172 atoms): 234 s on 60 vCPUs (AMD EPYC).", "r²SCAN+rVV10 single point of a slab in our DFT code, 2 runs (64 to 108 atoms): 114 to 323 s each on 16 vCPUs (Intel Xeon)."]}